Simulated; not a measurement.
{"formula": "TaNb5Ru4", "space_group": "C2/m", "property": "orbital make-up of the electronic states", "method": {"name": "r²SCAN, with Löwdin's projections of the states", "program": "our DFT code", "known_error": "In our tests on 61 crystals, our DFT code and VASP agreed within 0.05 eV on a centre and 1 point on a share nine times in ten, but another choice of orbitals often changes a share by 10 to 60% of itself, and typically moves a centre by 0.1 eV, or by 0.3 for an early metal's d and 0.7 for a metal's p."}, "notes": ["Our DFT code projects the states on free atoms' orbitals, made orthogonal by Löwdin's method, and our own script averages over energy, so counts and shares are approximate.", "A shell's centre is the mean energy of the middle 80% of its filled states, over all its element's atoms, and its marks are the means around their 10% and 90% points. Its count includes its share of the bonds, so a formally empty shell has one too.", "Energies are from the Fermi level, and states are counted down to −12 eV, or −17 for Ta 5d and Nb 4d. A shell may have gaps between its marks, so its centre is a mean and needn't be a level. Weight in a distant band can pull a mark far out, and the centre too.", "Densities of states are of both spins, and are converged to about 5%, except beside narrow peaks and in dips. Those at the Fermi level are averaged over about 0.1 eV, so beside a steep edge they take in its tail.", "The rest of the states lies in shells that aren't named, such as most elements' outer s, or in no orbital, as between the atoms. Most metals' empty p shells aren't projected on, so their neighbours' counts and shares take in part of that weight.", "These states are calculated without spin–orbit coupling, which would split Ta 5d."], "values": {"filled_shells": {"Ta 5d": {"electrons_per_atom": 3.7, "centre_eV": -3.26, "lower_mark_eV": -5.1, "upper_mark_eV": -1.2}, "Nb 4d": {"electrons_per_atom": 4.1, "centre_eV": -3.07, "lower_mark_eV": -5.1, "upper_mark_eV": -1.0}, "Ru 4d": {"electrons_per_atom": 7.2, "centre_eV": -3.5, "lower_mark_eV": -5.1, "upper_mark_eV": -1.7}}, "states_at_the_fermi_level_per_eV_per_atom": 0.69, "mean_states_per_eV_per_atom_in_ranges_from_the_fermi_level": {"−1.5 to 0 eV": 0.51, "−0.3 to 0 eV": 0.44, "0 to 0.3 eV": 1.26, "0 to 1.5 eV": 1.42}, "shares_at_the_fermi_level_percent": {"Nb 4d": 53, "Ru 4d": 32, "Ta 5d": 8, "the rest": 7}, "states_at_the_fermi_level_per_eV_per_atom_of_its_element": {"Ta 5d": 0.57, "Nb 4d": 0.74, "Ru 4d": 0.56}}, "structure": {"cell": {"a": 13.473, "b": 4.481, "c": 5.536, "beta": 105.87}, "sites": [["Ta", "2a", 0, 0, 0], ["Nb", "2c", 0, 0, 0.5], ["Nb", "4i", 0.1985, 0, 0.798], ["Nb", "4i", 0.4007, 0, 0.5997], ["Ru", "4i", 0.202, 0, 0.2975], ["Ru", "4i", 0.3985, 0, 0.0903]], "relaxed_in": "r²SCAN", "starting_structure": "a calculated one from the Alexandria database"}, "ground_state": {"method": "r²SCAN", "program": "our DFT code", "energy_above_hull_meV_per_atom": 24, "magnetic_order": "none"}, "notes_on_the_results": {"notes": ["Within 1.5 eV of the Fermi level the density of states, per eV and atom and averaged over about 0.1 eV, is highest (1.73) at +0.40 eV. Within 1.5 eV of the Fermi level it is lowest (0.35) at −0.70 eV."]}, "run_times": {"this_property": ["Our DFT code, r²SCAN single point with density of states (10 atoms, 567 k-points, 3,328-point k-mesh for the density of states): 71 s on 16 vCPUs (AMD EPYC)."]}}